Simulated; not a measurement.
{"material": "amorphous Hf₃₅Zr₂₄Lu₂₂Al₁₉ oxide", "family": "amorphous high-κ oxides", "design": {"base": "Hf", "second": "Al", "second_percent": 19, "third": "Lu", "third_percent": 22, "fourth": "Zr", "fourth_percent": 24, "nitrogen": 0}, "nominal_atomic_percent": {"Al": 6.8, "Hf": 12.52, "Lu": 7.87, "O": 64.22, "Zr": 8.59}, "method": "One cell of this glass, which learned potentials quenched from the melt and DFT then relaxed. One cell's values scatter about the glass's. Springs kept the hot anions from pairing. So fast a quench leaves more disorder than a real glass has, and the composition may really crystallise or unmix. VASP then calculated the cells in r²SCAN+rVV10 at one k-point, without spin. A cell counts as relaxed if no force is over 0.15 eV/Å. A learned potential proposes how the ions follow a strain or a field, and directions in which it slides are pinned. That can leave one cell's modulus a fifth too high. The moduli are Voigt's averages, an upper bound. Neighbours are counted within 1.32 times the cation's usual distance to its three nearest anions, and their means are over the cations. The mean bond length averages each kind of bond's median. The formation energy is from the elements' crystals and molecules, whose runs had their own cutoff and k-meshes, with no correction. The electrons' responses are plain r²SCAN's. The spectrum is of independent electrons on a finer mesh, with the empty bands raised by HSE06's shift. Tauc's line is fitted where α is 30,000 to 200,000 per cm, and no gap is given where it ends well below the cells' lowest transitions. The index is at 633 nm, from ε∞ in a finite field, with that spectrum's dispersion.", "check_against_measurements": {"summary": "Against measurements on dense films and bulk glasses of oxides and oxynitrides, this method's mean error, and its root-mean-square error in a change, were: density 1% low and 5% (45 cases); Young's modulus 18% low and 21% (29 cases); index 1% high and 3% (34 cases); dielectric constant κ 3% low and 37% (76 cases); Tauc gap 13% low and 23% (31 cases, and 1 with no value). Over amorphous materials of all sorts, they were 1% high and 2% for 50 bond lengths, and 1% high and 13% for 53 coordination numbers. No formation energy or thermal conductivity was compared.", "properties": {"density": {"bar": "met", "least_change_taken_as_resolved": "12%"}, "Young's modulus": {"bar": "missed, with an error in a change of 21% (23% among films), against a bar of 11% and 64% for predicting no change", "least_change_taken_as_resolved": "26%"}, "refractive index": {"bar": "missed, with an error in a change of 4.1% among films, against a bar of 3.5% and 19% for predicting no change", "least_change_taken_as_resolved": "7%"}, "dielectric constant κ": {"bar": "missed, with an error in a change of 37% (45% among films), against a bar of 15% and 90% for predicting no change", "least_change_taken_as_resolved": "57%"}, "Tauc gap": {"bar": "missed, with an error in a change of 23%, against a bar of 9% and 39% for predicting no change", "least_change_taken_as_resolved": "26%"}, "mean bond length": {"bar": "missed, with an error in a change of 2.7% among films, against a bar of 2% and 22% for predicting no change", "least_change_taken_as_resolved": "4%"}, "mean coordination number": {"bar": "missed, with an error in a change of 13% (15% among films), against a bar of 10% and 69% for predicting no change", "least_change_taken_as_resolved": "17%"}}}, "atoms_in_the_cell": {"Al": 7, "Hf": 12, "Lu": 7, "O": 63, "Zr": 9}, "density_g_per_cm3": 7.429, "youngs_modulus_gpa": 160.698, "mean_coordination": 6.029, "mean_bond_length_angstrom": 2.095, "formation_energy_ev_per_atom": -3.635, "static_dielectric_constant": 17.486, "refractive_index": 2.032, "tauc_gap_ev": 5.123, "bulk_modulus_gpa": 126.82, "shear_modulus_gpa": 62.344, "electronic_dielectric_constant": 4.013, "hse06_gap_between_levels_at_gamma_ev": 5.039, "failures": [], "structure_from_the_learned_potential": {"cubic_cell_side_angstrom": 10.689, "positions_angstrom": {"Al": [[2.015, 8.947, 8.908], [0.99, 6.399, 6.736], [2.767, 8.382, 5.943], [0.451, 6.183, 9.946], [4.149, 4.145, 6.275], [6.117, 4.638, 10.084], [10.257, 10.458, 10.045]], "Hf": [[1.338, 4.06, 1.481], [3.381, 7.293, 0.246], [6.465, 5.542, 4.516], [5.196, 1.812, 8.03], [3.568, 10.115, 2.563], [5.343, 9.911, 5.512], [2.546, 1.043, 5.296], [6.273, 7.928, 2.175], [10.534, 1.175, 2.314], [3.137, 6.144, 3.642], [0.788, 3.067, 7.107], [2.457, 1.375, 10.309]], "Lu": [[4.447, 2.83, 2.209], [8.611, 8.204, 5.412], [5.364, 7.03, 7.947], [10.233, 4.207, 4.351], [7.356, 2.537, 5.292], [3.108, 4.544, 9.312], [5.32, 10.059, 10.228]], "O": [[7.756, 3.766, 10.377], [1.457, 7.926, 10.282], [0.869, 4.734, 5.984], [4.013, 5.334, 7.549], [0.458, 5.542, 2.727], [10.094, 10.156, 1.097], [10.061, 7.211, 0.614], [9.61, 9.641, 6.7], [5.536, 9.386, 3.509], [1.666, 8.312, 7.313], [0.666, 1.997, 0.546], [1.886, 2.765, 8.846], [9.22, 9.192, 9.395], [2.826, 2.95, 6.091], [1.721, 10.312, 1.919], [5.043, 6.556, 3.015], [8.951, 2.013, 1.153], [3.012, 3.112, 0.574], [10.074, 2.604, 5.692], [3.049, 9.694, 4.755], [2.959, 4.408, 2.822], [4.268, 0.63, 6.463], [3.985, 0.57, 0.945], [6.655, 8.569, 9.141], [7.605, 7.107, 3.656], [0.587, 2.929, 2.971], [1.297, 10.438, 9.559], [1.363, 5.762, 8.413], [3.738, 8.578, 9.323], [8.719, 9.931, 4.167], [7.054, 5.82, 8.907], [9.884, 6.677, 6.346], [6.304, 1.636, 1.963], [4.444, 8.251, 6.397], [3.902, 0.717, 9.081], [5.08, 3.41, 9.217], [2.133, 5.657, 0.283], [6.318, 0.789, 4.614], [10.226, 7.987, 3.209], [8.637, 4.616, 2.822], [9.684, 3.778, 8.078], [6.285, 3.707, 3.671], [0.722, 0.552, 4.118], [8.184, 4.558, 5.469], [7.506, 6.754, 1.037], [3.554, 1.244, 3.498], [4.717, 6.054, 10.082], [1.054, 1.02, 6.655], [4.478, 5.286, 4.998], [7.093, 9.585, 1.338], [6.965, 9.306, 6.483], [9.571, 6.445, 8.945], [9.479, 1.054, 9.155], [8.774, 1.672, 3.614], [2.554, 7.705, 2.265], [5.627, 3.154, 6.499], [2.096, 6.917, 5.247], [6.53, 0.671, 8.903], [8.151, 1.152, 6.685], [5.755, 4.199, 1.097], [4.623, 8.652, 1.145], [10.594, 4.562, 0.05], [6.933, 6.523, 6.342]], "Zr": [[9.272, 6.434, 2.314], [8.214, 7.5, 9.957], [8.088, 10.302, 7.978], [8.571, 5.435, 7.386], [0.647, 8.571, 1.703], [9.881, 0.558, 5.485], [9.541, 2.911, 10.034], [7.33, 0.187, 2.979], [7.452, 3.293, 1.79]]}}, "structure_relaxed_by_dft": {"cubic_cell_side_angstrom": 10.637, "positions_angstrom": {"Al": [[1.963, 8.939, 8.847], [1.034, 6.344, 6.777], [2.738, 8.313, 5.882], [0.423, 6.237, 9.952], [4.063, 4.131, 6.247], [6.094, 4.623, 10.009], [10.161, 10.464, 10.005]], "Hf": [[1.372, 4.029, 1.536], [3.359, 7.294, 0.226], [6.317, 5.537, 4.529], [5.044, 1.814, 7.951], [3.57, 9.976, 2.522], [5.338, 9.825, 5.455], [2.547, 0.977, 5.229], [6.246, 7.803, 2.148], [10.4, 1.304, 2.345], [2.953, 6.093, 3.57], [0.807, 2.924, 7.114], [2.429, 1.218, 10.494]], "Lu": [[4.479, 2.758, 2.193], [8.582, 8.1, 5.362], [5.301, 6.996, 7.907], [10.249, 4.317, 4.488], [7.342, 2.529, 5.234], [3.045, 4.484, 9.327], [5.308, 10.03, 10.142]], "O": [[7.752, 3.796, 10.289], [1.427, 7.923, 10.244], [1.037, 4.647, 6.099], [3.929, 5.297, 7.528], [0.694, 5.609, 2.848], [10.047, 10.204, 1.135], [10.022, 7.267, 0.638], [9.575, 9.536, 6.658], [5.545, 9.312, 3.448], [1.653, 8.256, 7.265], [0.655, 2.092, 0.616], [1.701, 2.74, 8.923], [9.141, 9.194, 9.385], [2.849, 2.816, 6.174], [1.888, 10.333, 1.502], [4.927, 6.548, 3.006], [8.905, 2.073, 1.105], [3.009, 3.052, 0.588], [10.056, 2.568, 5.63], [3.03, 9.596, 4.665], [2.998, 4.296, 2.836], [4.214, 0.533, 6.429], [4.161, 0.595, 1.005], [6.606, 8.531, 9.069], [7.556, 6.999, 3.62], [0.582, 2.975, 3.069], [1.218, 10.417, 9.467], [1.377, 5.801, 8.484], [3.692, 8.586, 9.254], [8.626, 9.841, 4.131], [7.003, 5.803, 8.855], [9.885, 6.517, 6.258], [6.385, 1.655, 1.935], [4.415, 8.169, 6.309], [3.792, 0.765, 9.096], [5.047, 3.412, 9.147], [2.169, 5.653, 0.399], [6.251, 0.787, 4.569], [10.167, 7.952, 3.216], [8.783, 4.546, 2.798], [9.638, 3.785, 8.019], [6.286, 3.737, 3.617], [0.712, 0.401, 3.968], [8.127, 4.554, 5.452], [7.505, 6.627, 1.036], [3.498, 1.198, 3.454], [4.692, 6.056, 10.025], [1.037, 0.902, 6.566], [4.338, 5.253, 4.951], [7.098, 9.445, 1.275], [6.94, 9.239, 6.428], [9.51, 6.477, 8.903], [9.408, 1.112, 9.104], [8.723, 1.625, 3.592], [2.541, 7.84, 2.291], [5.569, 3.151, 6.425], [2.037, 6.856, 5.226], [6.434, 0.68, 8.729], [8.165, 1.117, 6.59], [5.727, 4.206, 1.068], [4.632, 8.597, 1.11], [10.515, 4.672, 0.181], [6.87, 6.514, 6.305]], "Zr": [[9.284, 6.384, 2.301], [8.137, 7.499, 9.932], [8.048, 10.257, 7.907], [8.507, 5.387, 7.375], [0.622, 8.63, 1.697], [9.846, 0.498, 5.414], [9.575, 2.969, 9.979], [7.262, 0.13, 2.923], [7.452, 3.358, 1.753]]}}, "run_times": ["melt and quench on the learned potential PET-MAD-S 1.6 (with VASP's single points, to correct its pressure), 6 runs (98 to 103 atoms): 9,870 to 13,454 s each on 4 vCPUs (AMD EPYC).", "r²SCAN+rVV10 relaxation in VASP, 6 runs (98 to 103 atoms): 803 to 2,819 s each on 16 vCPUs (AMD EPYC, Intel Xeon).", "r²SCAN response to a field in VASP, 4 runs (98 to 101 atoms): 1,234 to 3,150 s each on 16 vCPUs (AMD EPYC, Intel Xeon).", "r²SCAN+rVV10 force constants in VASP, 4 runs (98 to 101 atoms): 800 to 1,783 s each on 16 vCPUs (AMD EPYC, Intel Xeon).", "r²SCAN+rVV10 elastic constants in VASP, 6 runs (98 to 103 atoms): 858 to 1,675 s each on 16 vCPUs (AMD EPYC, Intel Xeon).", "HSE06 levels in VASP, 4 runs (98 to 101 atoms): 183 to 473 s each on 16 vCPUs (AMD EPYC).", "r²SCAN optical spectrum in VASP, 4 runs (98 to 101 atoms): 494 to 1,454 s each on 16 vCPUs (AMD EPYC)."]}